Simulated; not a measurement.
{"formula": "VRu2Zn", "space_group": "Fm-3m", "property": "Mössbauer parameters", "of": {"nucleus": "99Ru"}, "method": {"name": "r²SCAN", "program": "dft", "known_error": "In our tests its isomer shifts missed 11 measured ones by 0.06 mm/s on average, of a range of 1.9."}, "notes": ["The parameters are for atoms at rest. Velocities are for the γ ray of 89.4 keV.", "The isomer shift is against Ru metal, from the density at the nucleus by a straight line that is fitted to the measured shifts of 11 sites. Four of those are complex ions, which we calculated in salts of our own choice."], "structure": {"cell": {"a": 5.962}, "sites": [["V", "4a", 0, 0, 0], ["Ru", "8c", 0.25, 0.25, 0.25], ["Zn", "4b", 0.5, 0.5, 0.5]], "relaxed_in": "r²SCAN", "starting_structure": "a calculated one from the Alexandria database"}, "values": {"sites": {"Ru": {"isomer_shift_mm_per_s": -0.21, "quadrupole_coupling_mm_per_s": 0}}}, "ground_state": {"method": "r²SCAN", "program": "dft", "energy_above_hull_meV_per_atom": 20, "magnetic_order": "none"}, "notes_on_the_results": {"notes": ["By Löwdin's projections, Ru's d orbitals hold 7.53 electrons. These counts move charge from anions to cations, so they compare only between sites with like neighbours, and to about 0.03 electron."]}, "run_times": {"this_property": ["r²SCAN single point with electric field gradients, 2 runs (4 atoms): 19 s (19×19×19 k-mesh) and 42 s (27×27×27 k-mesh) on 4 vCPUs (Intel Xeon).", "r²SCAN single point (4 atoms, 16×16×16 k-mesh): 13 s on 4 vCPUs (Intel Xeon).", "Together these used 4.9 vCPU-minutes."]}}